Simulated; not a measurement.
{"formula": "PdZn", "space_group": "P4/mmm", "property": "relaxed structure and formation energy", "method": {"name": "r²SCAN", "program": "dft", "known_error": "On alloys and other crystals with few anions or none in our tests, it missed measured formation enthalpies by 0.05 eV per atom and volumes by 1.5% on average."}, "notes": ["A learned potential took the relaxation's first steps, and DFT finished it. No distortion of lower symmetry was looked for, except any that an order of spins or orbitals brings, so the crystal may be unstable against one.", "The hull is built from a list of measured and predicted phases of these elements, in the same method. Most of those were relaxed by a learned potential and then loosely by DFT, which in a few left the potential's cell as it was.", "In our tests the cohesive energies of 22 transition metals missed by 0.4 eV per atom on average, and a compound carries its elements' errors in proportion.", "The states at the Fermi level are averaged over about 0.1 eV.", "The formation energy is relative to fcc Pd (ferromagnetic in r²SCAN, unlike the real metal; the moments lower it by about 10 meV per atom) and hcp Zn."], "caution": "Some of these results are doubtful; see the notes after them.", "structure": {"cell": {"a": 2.885, "c": 3.346}, "sites": [["Pd", "1a", 0, 0, 0], ["Zn", "1d", 0.5, 0.5, 0.5]], "relaxed_in": "r²SCAN", "before_relaxation": {"source": "a measured one from the Crystallography Open Database", "space_group": "P4/mmm", "cell": {"a": 2.899, "c": 3.346}, "sites": [["Pd", "1a", 0, 0, 0], ["Zn", "1d", 0.5, 0.5, 0.5]]}}, "values": {"formation_energy_eV_per_atom": -0.596, "energy_above_hull_meV_per_atom": 0, "cohesive_energy_eV_per_atom": 3.38, "band_gap_eV": 0.0, "states_at_fermi_level_per_eV_per_atom": 0.2, "unenhanced_sommerfeld_coefficient_mJ_per_K2_per_mol_of_atoms": 0.48, "density_g_per_cm3": 10.25, "volume_Å3_per_atom": 13.92, "magnetic_order": "none", "dimensions_of_bonding": 3, "is_polar": false, "nearest_neighbours_Å": {"Pd–Zn": 2.64}, "neighbours": {"Pd": "8 Zn at 2.64 Å and 4 Pd at 2.88 Å [cuboctahedron]", "Zn": "8 Pd at 2.64 Å and 4 Zn at 2.88 Å [cuboctahedron]"}, "lowest_mixture_of_other_formulas": [{"formula": "Pd3Zn4", "space_group": "Immm", "share_of_atoms": 0.5, "formation_energy_eV_per_atom": -0.518, "structure_is_from": "Alexandria"}, {"formula": "Pd4Zn3", "space_group": "R-3", "share_of_atoms": 0.5, "formation_energy_eV_per_atom": -0.535, "structure_is_from": "Alexandria"}], "energy_above_that_mixture_meV_per_atom": -69}, "measured": ["Measured at an unlisted temperature: a = 2.899 Å and c = 3.346 Å (Monatshefte für Chemie 81, 679, 1950; COD 1538775). The relaxed volume is 1.0% smaller.", "Measured: volume 14.06 Å³/atom (diffraction)."], "notes_on_the_results": {"notes": ["Learned potentials relaxed some other structures of this formula and put them higher, and DFT didn't calculate them, so one may still be lower. The nearest is in space group Pm-3m, and is estimated to lie about 15 meV per atom higher.", "The relaxed crystal is itself among the listed phases, one from the Materials Project, and the Materials Project or the COD lists a sample in its space group.", "No lower state came from starting with parallel spins."]}, "run_times": {"relaxation_and_ground_state": ["r²SCAN single point, 4 runs (2 atoms): from 2 s (1,800 k-points, light settings) to 6 s (1,800 k-points, spin-polarised, light settings) on 4 vCPUs, summing to 18 s.", "r²SCAN relaxation, 2 runs (2 atoms): 14 s (3,168 k-points, 7 steps) and 23 s (7,168 k-points, 5 steps) on 4 vCPUs (AMD EPYC).", "r²SCAN single point with band energies (2 atoms, 1,536 k-points, bands at 623 k-points): 7 s on 4 vCPUs (Intel Xeon).", "Together these used 4.1 vCPU-minutes."]}}